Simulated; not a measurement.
{"formula": "TlBeGaCl4", "space_group": "P2_1/m", "property": "refractive index and optical absorption", "method": {"name": "r²SCAN+rVV10 by independent particles, moved to HSE06's gap, without excitons, local fields, phonons or spin–orbit coupling", "program": "dft", "known_error": "In our tests on 54 crystals with direct gaps over 1.2 eV, it missed the refractive index measured below the gap by 3% on average, while Abbe numbers were about a quarter too high, and absorption near the edge was often only half the measured."}, "notes": ["If p, d or f levels of Tl form a band edge, spin–orbit coupling mixes them, which can brighten a weak or forbidden transition, though not one that parity forbids, and can shrink the spread between polarisations.", "The onsets share the error of HSE06's gap. In our tests on 150 semiconductors to which it gave 1 to 4 eV, HSE06 missed the measured gap by 0.3 eV on average, and was up to about 1 eV too narrow in ionic ones.", "In our tests on five halides of Tl or Pb, HSE06's gap with the coupling was 0.4 to 1.0 eV narrower than the measured one.", "Coordinates of k are in the reciprocal axes of the conventional cell.", "The remaining notes are on the crystal's structure and ground state.", "Without spin–orbit coupling, the gap in r²SCAN+rVV10 of a halide of Tl or Pb is typically about 10% too narrow."], "caution": "Some of these results are doubtful; see the notes after them.", "structure": {"cell": {"a": 6.127, "b": 6.63, "c": 9.114, "beta": 112.37}, "sites": [["Tl", "2e", 0.16, 0.25, 0.4046], ["Be", "2e", 0.6854, 0.25, 0.7809], ["Ga", "2e", 0.3003, 0.25, 0.982], ["Cl", "2e", 0.867, 0.25, 0.0231], ["Cl", "2e", 0.9199, 0.25, 0.6739], ["Cl", "4f", 0.5183, 0.5023, 0.2824]], "relaxed_in": "r²SCAN+rVV10", "starting_structure": "a calculated one from the Alexandria database"}, "values": {"refractive_index_at_long_wavelengths": 2.0, "electronic_permittivity": 3.99, "refractive_index_at_589_nm": 2.06, "refractive_index_at_589_nm_by_polarisation": {"along b": 2.03, "along a": 2.07, "perpendicular to the ab plane": 2.08}, "birefringence_at_long_wavelengths": 0.047, "birefringence_at_589_nm": 0.049, "abbe_number": 22, "onset_of_direct_absorption_at_1_per_μm_eV": 4.09, "onset_above_band_gap_eV": 0.18, "onset_of_direct_absorption_at_10_per_μm_eV": 4.71, "direct_absorption_at_589_nm_per_μm": 0, "efficiency_of_an_ideal_solar_cell_0.5_μm_thick_by_direct_absorption_percent": 0.0}, "ground_state": {"method": "r²SCAN+rVV10", "program": "dft", "energy_above_hull_meV_per_atom": 52, "magnetic_order": "none"}, "notes_on_the_results": {"notes": ["Every transition is moved up by 0.58 eV, which makes the least direct gap 3.99 eV, as in HSE06. The band gap in HSE06 is 3.92 eV, and without phonons nothing is absorbed between the two.", "The transition across r²SCAN+rVV10's least direct gap, at a point near k = (0.5, 0.29, 0), is weak: its Kane energy 2|p|²/m is 0.46 eV, as a mean over polarisations. The first transition at that point whose mean Kane energy is 1 eV or more lies 0.69 eV higher.", "Some polarisation reaches 1 per μm at 4.01 eV, and at 4.44 eV all of them do, a spread of 0.43 eV. The first polarisation lies along a and the last nearly perpendicular to the ab plane, 84° apart.", "Up to 11 eV, the mean ε₂, smoothed by 0.1 eV, has a peak of 7.2 at 6.7 eV.", "Spin–orbit coupling, which is left out, narrows the least direct gap by 0.08 eV, and may move the onsets by as much."]}, "run_times": {"this_property": ["HSE06 single point with band energies (14 atoms, 18 k-points, bands at 6 k-points): 17 s on 16 vCPUs (Intel Xeon).", "r²SCAN+rVV10 single point with independent-particle optics (14 atoms, 54 k-points, 119 bands, k·p interpolation between the k-points): 81 s on 4 vCPUs (Intel Xeon).", "r²SCAN+rVV10 single point with independent-particle optics (14 atoms, 54 k-points, 1 k-point for the optics, 29 empty bands): 63 s on 4 vCPUs (Intel Xeon).", "Together these used 14 vCPU-minutes."]}}